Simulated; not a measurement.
{"formula": "Y2Te", "space_group": "Pnma", "property": "magnetic ground state among collinear orders", "method": {"name": "r²SCAN+rVV10", "program": "dft", "known_error": "On metals with no moment on V to Ni or in an f shell in our tests, it told rightly whether a magnet has a net moment or is an antiferromagnet in 4 of 7, gave moments to 7 of 18 that have no magnetic order, and made weak magnets' moments several times too large. Its competing phases and elements may have used any of our builds. Put on one zero, their energies agreed within 0.13 meV per atom in nine of ten, but about one magnetic run in fifty ended in another state."}, "notes": ["The moments are spins alone, and a site's is that within a sphere whose radius is about 0.4 of its atom's shortest bond.", "A label such as Y1 counts that element's sites, in the structure's order.", "The values with spin–orbit coupling rest on a further run, with no atom moved and the spins started along c. All the others leave it out.", "The polarisation is averaged over about 0.1 eV."], "caution": "Some of these results are doubtful; see the notes after them.", "structure": {"cell": {"a": 8.229, "b": 3.963, "c": 10.566}, "sites": [["Y", "4c", 0.0046, 0.25, 0.1641], ["Y", "4c", 0.3408, 0.25, 0.9451], ["Te", "4c", 0.1975, 0.25, 0.6701]], "relaxed_in": "r²SCAN+rVV10", "starting_structure": "a calculated one from the Alexandria database"}, "values": {"magnetic_order": "ferromagnetic", "kind_of_order_is_decided_in_this_method": false, "net_moment_μB_per_formula_unit": 0.23, "magnetisation_T": 0.031, "site_moments_μB": {"Y1": 0.05, "Y2": 0.06}, "spin_polarisation_at_fermi_level_percent": 22, "with_spin_orbit": {"net_spin_moment_μB_per_formula_unit": 0.2}, "without_it_on_the_same_k_points": {"net_spin_moment_μB_per_formula_unit": 0.2}, "list_of_orders": [{"order": "parallel spins", "energy_meV_per_magnetic_atom": 0}, {"order": "no moments", "energy_meV_per_magnetic_atom": 3.3}]}, "ground_state": {"method": "r²SCAN+rVV10", "program": "dft", "energy_above_hull_meV_per_atom": 48}, "notes_on_the_results": {"notes": ["By their coarse meshes of k-points, the list's energies can be several meV off.", "Another structure of this formula, one built by analogy with a form of Dy₂Te, in space group Pnma too but with its atoms arranged differently, lies 47 meV per atom below the crystal.", "The magnetic order is undecided, since the lowest states are too close to rank with confidence. The values are for one of them. The pairs that Te bridges at over 140° are Y–Te–Y at 5.88 Å (141°) and 5.99 Å (145°). DFT often gives a metal weak moments that the real one lacks, so this one's may not be real.", "No state is clearly lower than this one, of those found from seven collinear starts. The list's distances and energies, per Y, are from rougher runs with fewer k-points, on the structure relaxed from parallel spins. With the two compared states relaxed and with the full k-points, the best other state lies 1.7 meV per Y higher. One rougher run, whose opposed spins are slight within the atomic spheres, ended 0.5 meV per Y above parallel spins, and isn't counted among the other states."]}}